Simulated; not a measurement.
{"material": "amorphous SiO₂/largely crystalline HfO₂ with an oxide layer of Ce", "family": "dipole layers between amorphous silica and largely crystalline hafnia", "design": {"dopant": "Ce", "codopant": null, "share": 50}, "added_cations_1e14_per_cm2": {"Ce": 7.26}, "method": "Learned potentials made this structure. NEP89 quenched the two films, and PET-MAD relaxed them, and then, with every mass set to 25 u, melted the middle of the stack at 5000 K, held it at 3200 K for 4.5 ps, cooled it to 1400 K in 9 ps and then to 100 K, and relaxed it. r²SCAN at 500 eV (PAW, Γ point, dipole correction) then relaxed it for up to 12 steps, towards 0.12 eV/Å. Atoms tagged 0 stayed where the potentials put them, and those tagged 2 moved as one body. The undoped stacks' and crystalline oxides' values were calculated beforehand in the DFT code, with the same PAW files. A threshold shift is the vacuum step of a blank, which is the same stack with a layer of HfO₂, less this stack's.", "check_against_measurements": "This method missed its check: for six elements, differences between mean shifts were 0.32 V off, where 0.25 was allowed and predicting no change gives 0.44. That supports a large change's direction, and not its size. The other quantities are unchecked. No measured shift was compared for Ce.", "limits": "There is no silicon channel, gate metal or fixed charge, and the layer was put at the interface by hand. The potentials have no explicit long-range electrostatics. PET-MAD's energies favour large dipoles more than r²SCAN's do, so it probably exaggerates differences between layers. The slab's free faces can set its gap. The melt's height is fixed by an assumed volume for each oxide, which the added thickness mostly repeats.", "note": "This is one small glass. Its step scatters from glass to glass by 0.6 to 1.2 V, depending on the layer, so only the mean of many is a prediction. A state's shares are as the DFT code divides it among the atoms, and another division would give other shares.", "zero_of_the_shifts": "The blank only adds HfO₂ to HfO₂, which should shift nothing, yet its vacuum step lies 0.26 ± 0.05 V from that of the stack with no layer, for an unknown cause. So the zero of these shifts is unsure by about that much, and those from the blank were mostly more negative than the measured ones.", "threshold_shift_of_all_cells_V": {"mean": -0.481, "standard_error": 0.057, "cells": 124, "mean_from_the_stack_with_no_layer": -0.22}, "r2SCAN": {"vacuum_step_hafnia_less_silica_eV": -1.188, "slab_gap_eV": 1.669, "highest_filled_state_shares": {"O": 0.95, "Si": 0.01, "Hf": 0.03, "Ce": 0.01}, "lowest_empty_state_shares": {"O": 0.04, "Si": 0.0, "Hf": 0.0, "Ce": 0.96}, "threshold_shift_V": -0.438, "largest_force_left_eV_per_angstrom": 0.066, "dopants": {"Ce": {"effective_coordination_number": 5.16, "oxygen_bond_angstrom": 2.242, "share_of_its_oxygens_on_Si": 0.42, "share_of_its_oxygens_on_Hf": 0.61}}, "Si_O_Si_bridges": 41, "oxygens_on_one_Si": 14, "O_O_bonds": 0}, "structure_from_the_learned_potentials": {"cell_angstrom": [10.5, 10.5, 30.0], "elements": "O O O Si O Si Si Si O O O O O O Si O Si Si O O O O O O Si O Si O O Si Si Si O Si O O O Si Si O O O O O O O O Si O O O Si O Si O O O O O O Si O Si O Si O Si O Si O Si O O O O O O O Hf O O O O O O Hf Hf Hf O Hf O Hf O O Hf O O O O O O O O O O Hf O O Hf O O O O Hf O Hf Hf O O O O Hf O Hf O O Hf O O O Hf Hf O O Hf Hf Hf Hf O Hf Hf O O Hf O Ce Ce Ce Ce O O O O Ce O O O O Ce O O O O O O Ce Ce O", "tags": "101000111111111001111000110001010101111100111011101011100000001001110000112112112122122211111222121211211222112211112222212112211111212222212221111111111111111111111111", "positions_angstrom": [[5.289, 7.24, 11.837], [4.009, 0.845, 6.056], [8.701, 10.127, 19.546], [4.506, 9.771, 6.17], [3.148, 3.468, 6.523], [2.521, 4.906, 7.119], [3.754, 4.846, 9.989], [8.785, 3.017, 9.467], [0.737, 9.0, 18.526], [0.401, 5.433, 10.989], [1.0, 10.409, 12.302], [7.513, 1.879, 18.936], [2.992, 5.879, 10.958], [9.174, 4.554, 12.778], [8.235, 3.382, 13.406], [4.399, 2.02, 8.416], [7.486, 9.611, 6.362], [3.903, 1.937, 10.005], [2.82, 1.328, 13.173], [3.016, 0.677, 10.553], [5.85, 9.736, 10.199], [7.993, 0.663, 6.221], [10.472, 0.589, 6.605], [8.596, 8.468, 5.948], [6.588, 10.17, 11.612], [9.333, 7.369, 13.034], [9.773, 7.464, 6.504], [3.448, 8.718, 5.459], [9.188, 4.302, 8.633], [2.599, 0.121, 12.056], [3.411, 1.947, 7.118], [7.665, 3.432, 16.35], [0.634, 7.739, 5.614], [10.397, 4.098, 11.763], [2.069, 1.305, 7.776], [0.948, 3.276, 12.618], [1.689, 7.174, 12.576], [8.505, 7.783, 11.7], [1.544, 6.581, 11.098], [7.26, 3.201, 9.92], [2.666, 6.396, 6.411], [0.243, 10.16, 9.001], [7.586, 6.653, 10.918], [3.192, 3.363, 10.303], [7.723, 4.022, 14.81], [9.349, 5.873, 6.431], [5.182, 1.97, 10.958], [4.904, 4.071, 15.723], [1.347, 7.764, 10.003], [8.902, 1.745, 8.499], [5.874, 0.16, 13.002], [9.834, 4.478, 7.144], [5.332, 5.136, 10.256], [6.71, 2.351, 11.161], [9.763, 2.997, 10.74], [1.863, 9.152, 7.3], [10.144, 7.732, 8.08], [6.03, 9.548, 5.589], [9.42, 3.087, 6.339], [0.948, 4.583, 7.293], [9.185, 1.55, 6.899], [3.348, 5.159, 8.477], [5.993, 6.617, 10.52], [7.209, 9.273, 7.925], [2.166, 7.961, 6.185], [7.524, 0.948, 11.194], [0.048, 8.566, 9.411], [6.909, 3.174, 12.525], [1.078, 0.036, 7.661], [4.611, 9.432, 7.768], [5.838, 8.989, 8.723], [5.655, 7.423, 9.111], [3.437, 8.212, 17.361], [6.217, 10.49, 15.906], [1.462, 4.498, 24.488], [2.683, 7.986, 20.842], [4.734, 8.575, 14.953], [3.901, 0.989, 24.538], [2.223, 10.0, 17.32], [0.935, 4.378, 17.516], [1.497, 2.751, 22.532], [5.494, 6.672, 18.677], [1.461, 0.998, 24.485], [6.714, 7.992, 24.489], [10.03, 2.725, 19.18], [5.339, 4.492, 23.015], [0.09, 4.494, 23.013], [8.007, 6.241, 24.113], [7.872, 4.753, 19.756], [9.612, 4.634, 18.725], [2.748, 6.272, 19.033], [1.32, 6.477, 20.411], [1.2, 2.35, 15.356], [3.904, 4.491, 24.539], [5.338, 0.99, 23.016], [9.152, 0.994, 24.541], [2.648, 2.719, 19.16], [1.499, 9.742, 22.531], [10.038, 10.302, 14.422], [9.154, 4.493, 24.538], [8.655, 4.539, 17.001], [0.14, 8.061, 20.91], [9.47, 2.746, 22.723], [7.931, 7.811, 20.033], [5.177, 5.522, 15.022], [8.005, 9.741, 24.114], [9.475, 9.746, 22.725], [4.222, 2.741, 22.725], [6.828, 9.68, 20.32], [3.38, 1.048, 16.74], [6.749, 6.243, 22.529], [9.473, 6.243, 22.719], [10.402, 6.491, 18.842], [4.049, 8.037, 19.328], [5.501, 8.057, 20.921], [0.661, 1.604, 13.674], [8.004, 2.743, 24.116], [4.224, 9.74, 22.723], [6.75, 9.737, 22.532], [6.713, 4.495, 24.485], [1.463, 7.992, 24.482], [9.241, 1.013, 18.098], [1.5, 6.24, 22.526], [9.249, 8.312, 18.517], [5.759, 9.343, 18.67], [4.224, 6.24, 22.722], [0.088, 0.996, 23.015], [8.027, 7.233, 17.299], [0.561, 0.882, 20.891], [5.42, 4.621, 20.887], [2.115, 2.675, 17.087], [1.18, 2.696, 20.35], [9.155, 7.991, 24.535], [5.714, 0.866, 20.864], [0.09, 7.992, 23.01], [5.342, 7.99, 23.016], [2.754, 6.24, 24.111], [2.754, 2.742, 24.114], [3.904, 7.99, 24.539], [6.626, 6.267, 20.258], [2.755, 9.739, 24.113], [6.747, 2.741, 22.533], [6.71, 0.991, 24.485], [1.452, 9.603, 20.409], [7.56, 9.012, 12.178], [4.074, 7.179, 13.54], [6.175, 2.836, 19.991], [8.024, 10.475, 14.874], [4.37, 0.58, 14.625], [2.021, 9.668, 15.338], [2.479, 6.78, 14.994], [3.482, 4.187, 16.566], [7.463, 8.226, 14.992], [8.621, 6.5, 15.236], [9.065, 2.031, 13.649], [4.853, 2.697, 14.838], [0.471, 4.598, 20.762], [3.055, 9.969, 19.278], [0.847, 8.551, 14.006], [8.918, 9.817, 17.031], [10.47, 7.147, 15.751], [9.438, 8.442, 10.551], [8.339, 1.959, 16.444], [6.132, 3.684, 16.848], [3.351, 9.344, 12.702], [2.059, 6.182, 16.916], [5.939, 8.264, 16.701], [0.816, 1.021, 17.718]]}, "structure_after_r2SCAN": {"cell_angstrom": [10.5, 10.5, 30.0], "elements": "O O O Si O Si Si Si O O O O O O Si O Si Si O O O O O O Si O Si O O Si Si Si O Si O O O Si Si O O O O O O O O Si O O O Si O Si O O O O O O Si O Si O Si O Si O Si O Si O O O O O O O Hf O O O O O O Hf Hf Hf O Hf O Hf O O Hf O O O O O O O O O O Hf O O Hf O O O O Hf O Hf Hf O O O O Hf O Hf O O Hf O O O Hf Hf O O Hf Hf Hf Hf O Hf Hf O O Hf O Ce Ce Ce Ce O O O O Ce O O O O Ce O O O O O O Ce Ce O", "tags": "101000111111111001111000110001010101111100111011101011100000001001110000112112112122122211111222121211211222112211112222212112211111212222212221111111111111111111111111", "positions_angstrom": [[5.228, 7.353, 11.799], [4.009, 0.845, 6.056], [8.286, 10.562, 19.468], [4.506, 9.771, 6.17], [3.148, 3.468, 6.523], [2.521, 4.906, 7.119], [3.721, 4.874, 10.003], [8.74, 3.019, 9.445], [0.35, 9.403, 18.437], [0.356, 5.47, 10.853], [0.794, 10.521, 12.187], [7.087, 2.32, 18.79], [2.951, 5.918, 10.964], [9.037, 4.713, 12.586], [8.084, 3.623, 13.301], [4.399, 2.02, 8.416], [7.486, 9.611, 6.362], [3.841, 1.963, 9.976], [2.611, 1.457, 13.032], [2.904, 0.722, 10.472], [5.809, 9.792, 10.163], [7.993, 0.663, 6.221], [10.472, 0.589, 6.605], [8.596, 8.468, 5.948], [6.495, 10.234, 11.594], [9.198, 7.479, 13.073], [9.773, 7.464, 6.504], [3.448, 8.718, 5.459], [9.188, 4.302, 8.633], [2.393, 0.226, 11.953], [3.411, 1.947, 7.118], [7.328, 3.781, 16.178], [0.634, 7.739, 5.614], [10.302, 4.186, 11.676], [2.069, 1.305, 7.776], [0.827, 3.43, 12.613], [1.532, 7.214, 12.524], [8.438, 7.842, 11.678], [1.49, 6.612, 11.046], [7.198, 3.198, 9.85], [2.666, 6.396, 6.411], [0.243, 10.16, 9.001], [7.535, 6.684, 10.939], [3.147, 3.393, 10.297], [7.532, 4.365, 14.645], [9.349, 5.873, 6.431], [5.11, 1.964, 10.944], [4.499, 4.251, 15.501], [1.377, 7.802, 9.95], [8.902, 1.745, 8.499], [5.75, 0.176, 12.982], [9.834, 4.478, 7.144], [5.293, 5.162, 10.306], [6.624, 2.409, 11.122], [9.704, 3.0, 10.727], [1.863, 9.152, 7.3], [10.144, 7.732, 8.08], [6.03, 9.548, 5.589], [9.42, 3.087, 6.339], [0.948, 4.583, 7.293], [9.185, 1.55, 6.899], [3.348, 5.159, 8.477], [5.945, 6.653, 10.539], [7.209, 9.273, 7.925], [2.166, 7.961, 6.185], [7.454, 1.022, 11.251], [0.047, 8.573, 9.4], [6.761, 3.31, 12.445], [1.078, 0.036, 7.661], [4.611, 9.432, 7.768], [5.838, 8.989, 8.723], [5.655, 7.423, 9.111], [3.049, 8.64, 17.274], [5.889, 10.772, 15.812], [1.007, 4.941, 24.383], [2.248, 8.429, 20.758], [4.488, 8.737, 14.932], [3.446, 1.432, 24.433], [1.832, 10.38, 17.212], [0.549, 4.763, 17.372], [1.042, 3.194, 22.426], [5.1, 7.112, 18.57], [1.006, 1.441, 24.379], [6.259, 8.435, 24.384], [9.606, 3.14, 19.064], [4.884, 4.935, 22.91], [-0.365, 4.937, 22.907], [7.552, 6.684, 24.007], [7.45, 5.19, 19.647], [9.2, 5.048, 18.641], [2.358, 6.692, 18.966], [0.904, 6.912, 20.316], [0.926, 2.564, 15.263], [3.449, 4.934, 24.434], [4.883, 1.433, 22.911], [8.696, 1.436, 24.435], [2.219, 3.123, 19.091], [1.044, 10.185, 22.425], [9.758, 10.45, 14.289], [8.699, 4.936, 24.433], [8.243, 4.89, 16.919], [-0.305, 8.5, 20.783], [9.015, 3.188, 22.617], [7.499, 8.241, 19.955], [4.735, 5.624, 14.656], [7.55, 10.183, 24.009], [9.02, 10.189, 22.62], [3.767, 3.183, 22.62], [6.413, 10.11, 20.241], [3.028, 1.404, 16.734], [6.294, 6.686, 22.424], [9.018, 6.686, 22.614], [10.017, 6.89, 18.746], [3.619, 8.476, 19.248], [5.065, 8.489, 20.816], [0.46, 1.737, 13.614], [7.549, 3.186, 24.01], [3.768, 10.182, 22.617], [6.295, 10.18, 22.426], [6.258, 4.938, 24.38], [1.008, 8.434, 24.377], [8.825, 1.417, 18.007], [1.044, 6.682, 22.421], [8.886, 8.714, 18.497], [5.352, 9.792, 18.594], [3.769, 6.683, 22.617], [-0.368, 1.439, 22.91], [7.722, 7.576, 17.249], [0.114, 1.315, 20.786], [4.983, 5.056, 20.774], [1.742, 3.01, 17.015], [0.741, 3.124, 20.262], [8.7, 8.434, 24.43], [5.296, 1.307, 20.763], [-0.365, 8.435, 22.905], [4.887, 8.433, 22.91], [2.299, 6.683, 24.006], [2.298, 3.185, 24.008], [3.448, 8.433, 24.434], [6.202, 6.691, 20.172], [2.3, 10.182, 24.008], [6.292, 3.184, 22.427], [6.255, 1.434, 24.38], [1.031, 10.048, 20.308], [7.509, 9.09, 12.099], [3.869, 7.309, 13.418], [5.749, 3.252, 19.889], [7.758, 10.754, 14.744], [4.047, 0.708, 14.562], [1.772, 10.11, 15.179], [2.233, 7.212, 14.951], [3.128, 4.464, 16.405], [7.22, 8.518, 14.918], [8.39, 6.849, 15.23], [8.889, 2.272, 13.632], [4.472, 2.853, 14.688], [0.026, 5.03, 20.647], [2.64, 10.397, 19.189], [0.687, 8.738, 13.898], [8.522, 10.178, 16.961], [10.275, 7.517, 15.736], [9.46, 8.416, 10.565], [7.971, 2.303, 16.304], [5.776, 4.03, 16.586], [3.11, 9.452, 12.649], [1.746, 6.52, 16.83], [5.643, 8.669, 16.69], [0.408, 1.404, 17.632]]}, "run_times": ["melt and quench of 2 cells with the learned potential PET-MAD, 64 runs (168 atoms): 2,114 to 5,692 s each on 4 vCPUs (AMD EPYC, Intel Xeon).", "r²SCAN relaxation, 128 runs (168 atoms): 595 to 18,327 s each on 16 vCPUs (AMD EPYC, Intel Xeon).", "HSE06 single point, 4 runs (168 atoms): 548 to 1,435 s each on 16 vCPUs (AMD EPYC, Intel Xeon)."]}